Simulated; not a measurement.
{"formula": "CuFeV4O12", "space_group": "C2", "property": "relaxed structure and formation energy", "method": {"name": "r²SCAN+U (U = 2.5 eV on Fe and 1 eV on V)", "program": "dft", "known_error": "On oxides and halides with a U in our tests, it missed measured formation enthalpies by 0.03 eV per atom and volumes by 1% on average. Its competing phases and elements may have used any of our builds. Put on one zero, their energies agreed within 0.13 meV per atom in nine of ten, but about one magnetic run in fifty ended in another state."}, "notes": ["A learned potential took the relaxation's first steps, and DFT finished it. No distortion of lower symmetry was looked for, except any that an order of spins or orbitals brings, so the crystal may be unstable against one.", "The hull is built from a list of measured and predicted phases of these elements, in the same method. Most of those were relaxed by a learned potential and then loosely by DFT, which in a few left the potential's cell as it was.", "The energies of the metals with a U, and of O₂, F₂ and Cl₂, each have a shift that is fitted to measured formation enthalpies.", "A label such as V1 counts that element's sites, in the structure's order.", "The formation energy is relative to fcc Cu, Fe's fitted energy, V's fitted energy and O₂'s fitted energy.", "Our list of phases has no other structure of this formula, so none was compared.", "The relaxed crystal is itself among the listed phases, one from the Materials Project.", "r²SCAN binds monovalent Cu in oxides too weakly against divalent Cu and the metal, by about 0.1 eV for each Cu atom in our test against measurement. So it makes Cu₂O unstable against CuO and Cu, though the real one is stable.", "Its gap is called direct or indirect in the zone of the magnetic cell, which is twice as large as the crystal's primitive cell and folds its bands.", "In our tests on oxides, the gap in r²SCAN with a U missed measured ones by 0.5 eV on average, and was about as often too wide as too narrow.", "r²SCAN+U can choose the wrong magnetic order, or give one to a crystal that really has none."], "caution": "Some of these results are doubtful; see the notes after them.", "values": {"formation_energy_eV_per_atom": -2.085, "energy_above_hull_meV_per_atom": 19, "band_gap_eV": 0.45, "gap_is_direct": true, "least_direct_gap_eV": 0.45, "density_g_per_cm3": 3.58, "volume_Å3_per_atom": 13.28, "magnetic_order": "antiferromagnetic", "kind_of_order_is_decided_in_this_method": false, "net_moment_μB_per_formula_unit": 0.0, "dimensions_of_bonding": 3, "is_polar": true, "nearest_neighbours_Å": {"V–O": 1.64, "Fe–O": 1.97, "Cu–O": 2.0}, "neighbours": {"Cu": "6 O (2 at 2.00, 2 at 2.14 and 2 at 2.28 Å) [CuO₆ octahedron, uneven bonds, angles 75 to 103°]", "Fe": "6 O (2 at 1.97, 2 at 2.04 and 2 at 2.05 Å) [FeO₆ octahedron, angles 83 to 96°]", "V1 and V2": "4 O at 1.64 to 1.78 Å [VO₄ tetrahedron]", "O1 and O2": "1 V at 1.68 to 1.71 Å, 1 Fe at 2.04 to 2.05 Å and 1 Cu at 2.14 to 2.28 Å", "O3 and O5": "2 V at 1.75 to 1.78 Å (137 to 143° apart)", "O4": "1 V at 1.68 Å and 1 Fe at 1.97 Å (V–O–Fe 150°)", "O6": "1 V at 1.64 Å and 1 Cu at 2.00 Å (V–O–Cu 146°)"}, "shortest_distances_of_other_pairs_Å": {"V–V": 3.29, "Cu–Fe": 3.29, "Fe–V": 3.32, "Cu–V": 3.34}, "lowest_mixture_of_other_formulas": [{"formula": "Fe2V4O13", "space_group": "P2_1/c", "share_of_atoms": 0.528, "formation_energy_eV_per_atom": -2.169, "structure_is_from": "the Materials Project"}, {"formula": "Cu2V2O7", "space_group": "C2/c", "share_of_atoms": 0.306, "formation_energy_eV_per_atom": -1.796, "structure_is_from": "the Materials Project"}, {"formula": "VO2", "space_group": "P2_1/c", "share_of_atoms": 0.167, "formation_energy_eV_per_atom": -2.465, "structure_is_from": "our own calculations"}], "energy_above_that_mixture_meV_per_atom": 19}, "structure": {"cell": {"a": 9.907, "b": 8.884, "c": 5.794, "beta": 110.34}, "sites": [["Cu", "2a", 0, -0.0023, 0], ["Fe", "2b", 0, 0.8227, 0.5], ["V", "4c", 0.2002, 0.4965, 0.4894], ["V", "4c", 0.2062, 0.314, -0.0001], ["O", "4c", 0.1108, 0.8293, 0.8697], ["O", "4c", 0.1191, 0.9877, 0.4141], ["O", "4c", 0.1337, 0.4124, 0.1982], ["O", "4c", 0.141, 0.6744, 0.4713], ["O", "4c", 0.1451, 0.3928, 0.6984], ["O", "4c", 0.1541, 0.1384, 0.9838]], "relaxed_in": "r²SCAN+U (U = 2.5 eV on Fe and 1 eV on V)", "before_relaxation": {"source": "a calculated one from the Materials Project", "space_group": "C2", "cell": {"a": 10.079, "b": 9.055, "c": 5.916, "beta": 110.2}, "sites": [["Cu", "2a", 0, 0, 0], ["Fe", "2b", 0, 0.8221, 0.5], ["V", "4c", 0.2001, 0.4955, 0.4908], ["V", "4c", 0.207, 0.3149, 0.0027], ["O", "4c", 0.1098, 0.8312, 0.8651], ["O", "4c", 0.1189, 0.9855, 0.4157], ["O", "4c", 0.1338, 0.4136, 0.1991], ["O", "4c", 0.1395, 0.673, 0.4736], ["O", "4c", 0.1468, 0.3909, 0.7004], ["O", "4c", 0.1536, 0.1394, 0.9894]]}}, "notes_on_the_results": {"notes": ["The lowest orders that were compared lie within 1 meV per magnetic atom of each other, so in this method the crystal would order only below about 10 K, if at all, unless other pairs of spins couple more strongly.", "Through its 6 O, Cu shares edges with 2 Fe, and corners with 6 V. Through its 6 O, Fe shares edges with 2 Cu, and corners with 6 V. Through its 4 O, V1 shares corners with 1 Cu, 2 Fe and 2 V (V–O–V 137 to 143°). Through its 4 O, V2 shares corners with 2 Cu, 1 Fe and 2 V (V–O–V 137 to 143°).", "The magnetic order is undecided, since the lowest states are too close to rank with confidence.", "The gap depends on the order: in r²SCAN+U and on the same k-points, another state, with a net moment of 5.0 μB per formula unit, has a gap that is 0.17 eV narrower.", "Occupations of the d shells' natural orbitals, out of 1 for each spin, with U = 2.5 eV on Fe and 1 eV on V: Fe, majority 0.99 × 3, 0.98 × 2 and minority 0.23 × 2, 0.10, 0.09 × 2; V1, majority 0.36, 0.34, 0.32, 0.30, 0.29 and minority 0.36, 0.35, 0.32, 0.30, 0.28; V2, majority 0.37, 0.35, 0.33, 0.31, 0.27 and minority 0.36, 0.35, 0.33, 0.30, 0.25.", "The electrons with a U may settle in several states, and this is the lowest that a search found in this cell."]}, "run_times": {"relaxation_and_ground_state": ["The learned potential PET-OMat, first guess at the structure, which DFT may not use (18 atoms): 16 s on 4 vCPUs (AMD EPYC).", "r²SCAN+U single point, 6 runs (18 atoms): from 17 s (48 k-points, light settings) to 33 s (45 k-points, spin-polarised) on 4 vCPUs (AMD EPYC), summing to 2.5 min.", "r²SCAN+U single point, 12 runs (spin-polarised): from 11 s (18 atoms, 64 k-points, light settings) to 60 s (36 atoms, 84 k-points) on 16 vCPUs (AMD EPYC), summing to 4.7 min.", "r²SCAN+U search for the lowest filling of the orbitals, 2 runs (spin-polarised, light settings): 13 s (18 atoms, 12 k-points) and 48 s (36 atoms, 6 k-points) on 4 vCPUs (AMD EPYC).", "r²SCAN+U relaxation (18 atoms, 75 k-points, spin-polarised, 7 steps): 31 s on 16 vCPUs (AMD EPYC).", "r²SCAN+U single point with band energies, 3 runs (36 atoms, 84 k-points, spin-polarised): from 73 s (bands at 19 k-points) to 2.1 min (bands at 103 k-points) on 16 vCPUs (AMD EPYC), summing to 4.9 min.", "Together these used 2.9 vCPU-hours."]}}